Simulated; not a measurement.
{"formula": "Sr2CaAmO6", "space_group": "P2_1/c", "property": "electric field gradients and quadrupole couplings", "method": {"name": "r²SCAN", "program": "dft", "known_error": "In our tests on 74 crystals, none a known magnet or with a U, 83 quadrupole couplings lay typically 10% from the measured ones, but small ones can be far off, and in four salts with nearly degenerate d orbitals Fe's Mössbauer splittings were mostly 1.6 to 3 times too large."}, "notes": ["The gradients are for atoms at rest. Vzz is the tensor's principal value of largest size. A coupling is the size of eQVzz/h, for the isotope's tabulated quadrupole moment Q (Stone, IAEA, INDC(NDS)-0833, 2021). A site's number counts its element's sites in the structure's order.", "Spin–orbit coupling is left out, which can move the gradients at and beside Am. In our tests it moved some heavy elements' by next to nothing, and Bi's in Bi₂Se₃ by over half.", "The gradients are those of the magnetic state, whose order, uneven filling of the orbitals or slight distortion can give a site a gradient or an asymmetry that the structure's symmetry forbids. Where it makes a site's atoms differ, the largest is given. An NQR line leaves out the hyperfine field of that order, which would split it.", "The remaining notes are on the crystal's structure and ground state.", "Nearly all the compounds of Am from which the hull is built are copies of like elements' compounds, so a missing competing phase is likelier than usual.", "A partly filled 5f shell has several states in r²SCAN, and a calculation can end in one that is up to 0.1 eV per atom above the lowest, with another gap and another ranking of the magnetic orders. In our tests against measurement, r²SCAN bound trivalent americium too weakly, by about 0.8 eV for each Am atom, and tetravalent by 0.4. So it can make americium divalent where it really isn't.", "r²SCAN puts the filled 5f levels of americium too high and the empty ones too low, so the real gap may be much wider than r²SCAN's, as it was by 1.5 to 2 eV in our tests of three dioxides.", "r²SCAN can choose the wrong magnetic order, or give one to a crystal that really has none."], "caution": "Some of these results are doubtful; see the notes after them.", "structure": {"cell": {"a": 5.897, "b": 6.051, "c": 10.253, "beta": 125.07}, "sites": [["Sr", "4e", 0.2367, 0.0489, 0.7485], ["Ca", "2a", 0, 0, 0], ["Am", "2d", 0.5, 0, 0.5], ["O", "4e", 0.1734, 0.1894, 0.4526], ["O", "4e", 0.2529, 0.7208, 0.4415], ["O", "4e", 0.3645, 0.0397, 0.2648]], "relaxed_in": "r²SCAN", "starting_structure": "a guess, made by putting other elements into another crystal's structure, with its cell estimated from like compounds, by learned potentials and a fit to DFT's volumes"}, "values": {"sites": {"Sr": {"Vzz_1e21_V_per_m2": -4.91, "asymmetry": 0.51, "isotope": "87Sr", "quadrupole_coupling_size_MHz": 36.2, "highest_NQR_line_MHz": 5.9}, "Ca": {"Vzz_1e21_V_per_m2": -0.81, "asymmetry": 0.82, "isotope": "43Ca", "quadrupole_coupling_size_MHz": 0.801, "highest_NQR_line_MHz": 0.159}, "Am": {"Vzz_1e21_V_per_m2": null}, "O1": {"Vzz_1e21_V_per_m2": 3.83, "asymmetry": 0.58, "Vzz_axis": "towards a neighbouring Am", "isotope": "17O", "quadrupole_coupling_size_MHz": 2.37, "highest_NQR_line_MHz": 0.672}, "O2": {"Vzz_1e21_V_per_m2": 4.39, "asymmetry": 0.13, "Vzz_axis": "towards a neighbouring Am", "isotope": "17O", "quadrupole_coupling_size_MHz": 2.72, "highest_NQR_line_MHz": 0.813}, "O3": {"Vzz_1e21_V_per_m2": 4.62, "asymmetry": 0.36, "Vzz_axis": "towards a neighbouring Am", "isotope": "17O", "quadrupole_coupling_size_MHz": 2.86, "highest_NQR_line_MHz": 0.836}}}, "ground_state": {"method": "r²SCAN", "program": "dft", "energy_above_hull_meV_per_atom": 0, "magnetic_order": "ferromagnetic", "kind_of_order_is_decided_in_this_method": false}, "notes_on_the_results": {"notes": ["In 10²¹ V/m², Vzz comes out as −17.7 (asymmetry 0.80) at Am. That isn't given as a value, since the f shell may be partly filled, and this calculation can't be relied on for which of its orbitals are filled.", "By Löwdin's projections, O1's p orbital along the axis of Vzz holds 1.51 electrons, and the two across it 1.65 each on average; O2's p orbital along the axis of Vzz holds 1.51 electrons, and the two across it 1.66 each on average; O3's p orbital along the axis of Vzz holds 1.51 electrons, and the two across it 1.66 each on average. These counts move charge from anions to cations, so they compare only between sites with like neighbours, and to about 0.03 electron. In our tests an imbalance of under 0.2 electron followed the gradient poorly.", "Where the asymmetry is near 1, Vzz's sign and axis say little.", "The remaining notes are on the crystal's structure and ground state.", "The ground state's moments on americium are the spins alone, without the orbital moments that spin–orbit coupling brings. The real moments on americium, and their order, may be quite different, or they may vanish.", "The magnetic order is undecided, since the lowest states are too close to rank with confidence.", "The gap depends on the order: in r²SCAN and on the same k-points, another state, with opposed spins and no net moment, has a gap that is 0.11 eV wider."]}, "run_times": {"this_property": ["r²SCAN single point with electric field gradients (20 atoms, 144 k-points, spin-polarised): 37 s on 16 vCPUs (AMD EPYC).", "r²SCAN single point (20 atoms, 144 k-points, spin-polarised): 70 s on 16 vCPUs (Intel Xeon).", "Together these used 29 vCPU-minutes."]}}